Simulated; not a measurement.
{"formula": "C2H10Co2F4N2O6P2", "space_group": "C2/c", "property": "band gap", "method": {"name": "HSE06, without phonons or spin–orbit coupling", "program": "dft", "known_error": "In our tests on 44 magnetic insulators of 3d metals, HSE06 missed the measured gap, mostly an edge of absorption, by 0.7 eV on average, and was usually too wide."}, "notes": ["Whether the gap is direct is judged in the zone of the magnetic cell, which is twice as large as the crystal's primitive cell and folds its bands.", "Excitations within a partly filled d shell can absorb light far below this gap.", "The remaining notes are on the crystal's structure and ground state.", "r²SCAN+rVV10 can choose the wrong magnetic order, or give one to a crystal that really has none."], "values": {"band_gap_eV": 4.9, "gap_type": "direct", "least_direct_gap_eV": 4.9}, "structure": {"cell": {"a": 5.573, "b": 16.751, "c": 11.592, "beta": 93.54}, "sites": [["N", "8f", 0.2498, 0.1471, 0.4379], ["H", "8f", -0.0048, 0.238, 0.4442], ["H", "8f", 0.0677, 0.363, 0.5646], ["H", "8f", 0.1678, 0.1229, 0.3634], ["H", "8f", 0.1904, 0.1153, 0.5076], ["H", "8f", 0.2477, 0.2377, 0.6315], ["Co", "8f", 0.215, 0.4695, 0.821], ["C", "8f", 0.1904, 0.2325, 0.4452], ["P", "8f", 0.1984, 0.0764, 0.9029], ["O", "8f", 0.0679, 0.0588, 0.6159], ["O", "8f", 0.1395, 0.4822, 0.1548], ["O", "8f", 0.2268, 0.4054, 0.9722], ["F", "4e", 0, 0.0868, 0.25], ["F", "4e", 0, 0.6166, 0.25], ["F", "8f", 0.2345, 0.1587, 0.8398]], "relaxed_in": "r²SCAN+rVV10", "starting_structure": "a measured one from the Crystallography Open Database"}, "ground_state": {"method": "r²SCAN+rVV10", "program": "dft", "energy_above_hull_meV_per_atom": 40, "band_gap_eV": 1.75, "magnetic_order": "antiferromagnetic"}, "run_times": {"this_property": ["HSE06 single point with band energies (112 atoms, 4 k-points, bands at 7 k-points, spin-polarised): 5.6 min on 32 vCPUs (AMD EPYC)."]}}